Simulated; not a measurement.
{"formula": "Fr5NaBr6", "space_group": "C2/m", "property": "electric field gradients and quadrupole couplings", "method": {"name": "r²SCAN+rVV10", "program": "dft", "known_error": "In our tests on 74 crystals, 83 quadrupole couplings of various elements lay typically 10% from the measured ones, and within 25% four times in five, though small ones can be far off."}, "notes": ["The gradients are for atoms at rest. Vzz is the tensor's principal value of largest size. A coupling is the size of eQVzz/h, for the isotope's tabulated quadrupole moment Q (Stone, IAEA, INDC(NDS)-0833, 2021). A site's number counts its element's sites in the structure's order.", "We haven't compared a gradient at Fr1, Fr2 and Fr3 with measurement, so the known error doesn't cover it.", "The values leave out spin–orbit coupling.", "The remaining notes are on the crystal's structure and ground state.", "Nearly all the compounds of Fr from which the hull is built are copies of like elements' compounds, so a missing competing phase is likelier than usual.", "The gap of a halide in r²SCAN+rVV10 is typically 25 to 35% too narrow, by our tests.", "With spin–orbit coupling a gap in r²SCAN+rVV10 is usually too narrow, so it needn't be nearer the real one than the gap without."], "structure": {"cell": {"a": 8.812, "b": 15.041, "c": 8.67, "beta": 109.62}, "sites": [["Fr", "2a", 0, 0, 0], ["Fr", "4g", 0, 0.3205, 0], ["Fr", "4h", 0, 0.1625, 0.5], ["Na", "2d", 0, 0.5, 0.5], ["Br", "4i", 0.2842, 0, 0.7424], ["Br", "8j", 0.2183, 0.3531, 0.7211]], "relaxed_in": "r²SCAN+rVV10", "starting_structure": "a guess, made by putting other elements into another crystal's structure, with its cell estimated from like compounds, by learned potentials and a fit to DFT's volumes"}, "values": {"sites": {"Fr1": {"Vzz_1e21_V_per_m2": -21.5, "asymmetry": 0.13}, "Fr2": {"Vzz_1e21_V_per_m2": -9.27, "asymmetry": 0.67}, "Fr3": {"Vzz_1e21_V_per_m2": 12.4, "asymmetry": 0.26}, "Na": {"Vzz_1e21_V_per_m2": 0.25, "asymmetry": 0.07, "isotope": "23Na", "quadrupole_coupling_size_MHz": 0.636, "highest_NQR_line_MHz": 0.318}, "Br1": {"Vzz_1e21_V_per_m2": 3.32, "asymmetry": 0.52, "Vzz_axis": "towards a neighbouring Na", "isotope": "79Br", "quadrupole_coupling_size_MHz": 24.8, "highest_NQR_line_MHz": 12.9}, "Br2": {"Vzz_1e21_V_per_m2": 3.85, "asymmetry": 0.29, "Vzz_axis": "towards a neighbouring Na", "isotope": "79Br", "quadrupole_coupling_size_MHz": 28.7, "highest_NQR_line_MHz": 14.6}}}, "ground_state": {"method": "r²SCAN+rVV10", "program": "dft", "energy_above_hull_meV_per_atom": 84, "magnetic_order": "none"}, "notes_on_the_results": {"notes": ["By Löwdin's projections, Br1's p orbital along the axis of Vzz holds 1.92 electrons, and the two across it 1.93 each on average; Br2's p orbital along the axis of Vzz holds 1.92 electrons, and the two across it 1.93 each on average. These counts move charge from anions to cations, so they compare only between sites with like neighbours, and to about 0.03 electron. In our tests an imbalance of under 0.2 electron followed the gradient poorly."]}, "run_times": {"this_property": ["r²SCAN+rVV10 single point with electric field gradients (12 atoms, 80 k-points): 16 s on 16 vCPUs (Intel Xeon).", "r²SCAN+rVV10 single point (12 atoms, 80 k-points): 34 s on 16 vCPUs (Intel Xeon).", "Together these used 13 vCPU-minutes."]}}